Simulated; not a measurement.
{"formula": "Ni7Pd3", "space_group": "C2/m", "property": "Bader charges", "method": {"name": "r²SCAN, with Bader's analysis of the density", "program": "our DFT code", "known_error": "In our tests on over 100 crystals, our DFT code's and VASP's mean charges of an element differed by 0.01 e in the median, and by about 0.3 e at most, in perchlorates, where our DFT code's match a calculation with all the electrons."}, "notes": ["Sites are numbered by element in the order of the structure's list, and are given only where an element's atoms differ by 0.05 e or more.", "A Bader charge is not an oxidation state: in a salt it's usually smaller, and in an alloy it also counts how the atoms share the space.", "Our own script averages the atoms' charges, and gives any maximum of the density on a bond between two like atoms of a non-metal or metalloid to those atoms.", "Electrons between the atoms, as in an electride, count as an atom's unless the density has a maximum there.", "The remaining notes are on the crystal's structure and ground state.", "r²SCAN can give a metal moments that are too large, or that the real one lacks, and can choose the wrong order."], "structure": {"cell": {"a": 13.107, "b": 3.643, "c": 5.135, "beta": 101.85}, "sites": [["Ni", "2a", 0, 0, 0], ["Ni", "4i", 0.1998, 0, 0.5975], ["Ni", "4i", 0.3995, 0, 0.6951], ["Ni", "4i", 0.403, 0, 0.1975], ["Pd", "2c", 0, 0, 0.5], ["Pd", "4i", 0.1962, 0, 0.1059]], "relaxed_in": "r²SCAN", "starting_structure": "a calculated one from the Alexandria database"}, "values": {"mean_charges_e": {"Ni": 0.15, "Pd": -0.36}, "charges_of_unlike_sites_e": {"Pd1": -0.4, "Pd2": -0.34}, "mean_basin_volumes_Å3": {"Ni": 10.8, "Pd": 14.7}}, "ground_state": {"method": "r²SCAN", "program": "our DFT code", "energy_above_hull_meV_per_atom": 47, "magnetic_order": "ferromagnetic"}, "run_times": {"this_property": ["Our DFT code, r²SCAN single point with Bader charges (10 atoms, 768 k-points, spin-polarised): 2.0 min on 16 vCPUs (AMD EPYC)."]}}